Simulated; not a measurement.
{"formula": "Ni6CuAl5", "space_group": "Immm", "property": "electric field gradients and quadrupole couplings", "method": {"name": "r²SCAN", "program": "our DFT code", "known_error": "In our tests on 74 crystals, 83 quadrupole couplings of various elements lay typically 10% from the measured ones, and within 25% four times in five, though small ones can be far off."}, "notes": ["The gradients are for atoms at rest. Vzz is the tensor's principal value of largest size. A coupling is the size of eQVzz/h, for the isotope's tabulated quadrupole moment Q (Stone, IAEA, INDC(NDS)-0833, 2021). A site's number counts its element's sites in the structure's order."], "caution": "Some of these results are doubtful; see the notes after them.", "structure": {"cell": {"a": 4.003, "b": 5.773, "c": 12.025}, "sites": [["Ni", "4g", 0, 0.2574, 0], ["Ni", "8l", 0, 0.2466, 0.3314], ["Cu", "2b", 0, 0.5, 0.5], ["Al", "2c", 0.5, 0.5, 0], ["Al", "4i", 0, 0, 0.162], ["Al", "4j", 0.5, 0, 0.3322]], "relaxed_in": "r²SCAN", "starting_structure": "a calculated one from the Alexandria database"}, "values": {"sites": {"Ni1": {"Vzz_1e21_V_per_m2": 1.74, "asymmetry": 0.77, "isotope": "61Ni", "quadrupole_coupling_size_MHz": 6.84, "highest_NQR_line_MHz": 3.74}, "Ni2": {"Vzz_1e21_V_per_m2": -1.52, "asymmetry": 0.08, "isotope": "61Ni", "quadrupole_coupling_size_MHz": 5.94, "highest_NQR_line_MHz": 2.97}, "Cu": {"Vzz_1e21_V_per_m2": 0.29, "asymmetry": 0.89, "Vzz_axis": "along a", "isotope": "63Cu", "quadrupole_coupling_size_MHz": 1.53, "highest_NQR_line_MHz": 0.859}, "Al1": {"Vzz_1e21_V_per_m2": 0.42, "asymmetry": 0.36, "isotope": "27Al", "quadrupole_coupling_size_MHz": 1.5, "highest_NQR_line_MHz": 0.439}, "Al2": {"Vzz_1e21_V_per_m2": -0.14, "asymmetry": 0.01, "isotope": "27Al", "quadrupole_coupling_size_MHz": 0.489, "highest_NQR_line_MHz": 0.147}, "Al3": {"Vzz_1e21_V_per_m2": -0.04, "asymmetry": 0.23, "isotope": "27Al", "quadrupole_coupling_size_MHz": 0.149, "highest_NQR_line_MHz": 0.044}}}, "ground_state": {"method": "r²SCAN", "program": "our DFT code", "energy_above_hull_meV_per_atom": 7, "magnetic_order": "none"}, "notes_on_the_results": {"notes": ["At Cu, a coarser mesh of k-points changes the gradient by 11%.", "By Löwdin's projections, Cu's d orbitals hold 9.73 electrons, and dxy + dx²−y² − (dxz + dyz)/2 − dz² is 0.00, with z along the axis of Vzz. These counts move charge from anions to cations, so they compare only between sites with like neighbours, and to about 0.03 electron. A positive imbalance makes Vzz more positive, but uneven p orbitals, which aren't counted, often outweigh it.", "The gradient at Ni1 and Ni2 is less sure than the known error says. In our repeats of gradients over 0.3 × 10²¹ V/m² that passed our other checks, our DFT code's and VASP's sizes differed by over a quarter at 17 of 48 sites of Ni and 12 of 44 of Ir, against 4% of all others.", "At Ni1, Ni2, Al1, Al2 and Al3, a coarser mesh of k-points may change the gradient by up to a quarter, or by 0.04 × 10²¹ V/m² where it is small.", "Where the asymmetry is near 1, Vzz's sign and axis say little."]}, "run_times": {"this_property": ["Our DFT code, r²SCAN single point with electric field gradients (12 atoms, 1,536 k-points): 24 s on 16 vCPUs (AMD EPYC).", "Our DFT code, r²SCAN single point with electric field gradients (12 atoms, 576 k-points): 32 s on 4 vCPUs (AMD EPYC).", "Our DFT code, r²SCAN single point (12 atoms, 576 k-points): 30 s on 4 vCPUs (AMD EPYC).", "Together these used 11 vCPU-minutes."]}}